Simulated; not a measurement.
{"formula": "Rb2SrNp2O7", "space_group": "I4/mmm", "property": "magnetic ground state among collinear orders", "method": {"name": "r²SCAN", "program": "dft", "known_error": "On compounds of Ce, Yb and the actinides in our tests, it told rightly whether a magnet has a net moment or is an antiferromagnet in 29 of 41, and gave moments to 30 of 43 that have no magnetic order."}, "notes": ["The moments are spins alone, and a site's is that within a sphere whose radius is about 0.4 of its atom's shortest bond.", "A label such as O2 counts that element's sites, in the structure's order.", "The values with spin–orbit coupling rest on a further run, with no atom moved and the spins started along c. All the others leave it out. A small change in an actinide's spin doesn't show that the coupling matters little.", "A partly filled 5f shell has several states in r²SCAN, and a calculation can end in one that is up to 0.1 eV per atom above the lowest, with another gap and another ranking of the magnetic orders.", "The moments on neptunium are the spins alone, without the orbital moment, which opposes the spin and is usually as large or larger. The real moments on neptunium, and their order, may be quite different, or they may vanish.", "r²SCAN puts the filled 5f levels of neptunium too high and the empty ones too low, so the real gap may be much wider than r²SCAN's, as it was by 1.5 to 2 eV in our tests of three dioxides.", "With spin–orbit coupling a gap in r²SCAN is usually too narrow, so it needn't be nearer the real one than the gap without."], "caution": "Some of these results are doubtful; see the notes after them.", "values": {"magnetic_order": "antiferromagnetic", "kind_of_order_is_decided_in_this_method": true, "net_moment_μB_per_formula_unit": 0.0, "site_moments_μB": {"Np": [1.74, -1.74], "O2": [0.1, -0.1], "O3": [0.04, -0.04]}, "with_spin_orbit": {"sizes_of_spin_moments_μB": {"Np": 1.62}}, "without_it_on_the_same_k_points": {"sizes_of_spin_moments_μB": {"Np": 1.74}}, "list_of_orders": [{"order": "spins opposed in all of the Np–Np pairs at 4.23 Å, none at 4.34 Å and none at 7.62 Å", "energy_meV_per_magnetic_atom": -18.4}, {"order": "the ground state's order (spins opposed in all of the Np–Np pairs at 4.23 Å, none at 4.34 Å and all at 7.62 Å)", "energy_meV_per_magnetic_atom": -18.2}, {"order": "spins opposed in all of the Np–Np pairs at 4.23 Å, half at 4.34 Å and half at 7.62 Å", "energy_meV_per_magnetic_atom": -14.0}, {"order": "spins opposed in all of the Np–Np pairs at 4.23 Å, all at 4.34 Å and half at 7.62 Å", "energy_meV_per_magnetic_atom": -9.5}, {"order": "parallel spins", "energy_meV_per_magnetic_atom": 0}]}, "structure": {"cell": {"a": 4.338, "c": 22.411}, "sites": [["Rb", "4e", 0, 0, 0.1907], ["Sr", "2a", 0, 0, 0], ["Np", "4e", 0, 0, 0.4057], ["O", "2b", 0, 0, 0.5], ["O", "4e", 0, 0, 0.3182], ["O", "8g", 0, 0.5, 0.0826]], "relaxed_in": "r²SCAN", "starting_structure": "a calculated one from the Alexandria database"}, "ground_state": {"method": "r²SCAN", "program": "dft", "energy_above_hull_meV_per_atom": 52}, "notes_on_the_results": {"notes": ["By their coarse meshes of k-points, the list's energies can be several meV off.", "Spins are opposed in all of the Np–Np pairs at 4.23 Å and in none at 4.34 Å. The spins form alternating (001) layers, 4.2 to 7.0 Å apart. The pairs that O bridges at over 140° are Np–O–Np at 4.23 Å (180°), all opposed; and Np–O–Np at 4.34 Å (166°), all parallel.", "This is the lowest state found from nine collinear starts. The list's distances and energies, per Np, are from rougher runs with fewer k-points, on the structure relaxed from parallel spins. With the full k-points, and relaxed only where that promised a gain, this state lies 18.3 meV per Np below parallel spins. Relaxing this order promised next to no gain, so its structure is the one to which the parallel start relaxed. The order that is lowest in the list has no final run to set against this one, so the pattern of the opposed spins is in doubt. The list leaves out further states, from 0.0 up."]}}